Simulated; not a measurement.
{"formula": "LiCeSn2Br8", "space_group": "P2/m", "property": "refractive index and optical absorption", "method": {"name": "r²SCAN+U by independent particles, moved to HSE06's gap, without excitons, local fields, phonons or spin–orbit coupling", "program": "dft", "known_error": "We have no test on magnets, and in our tests on 54 other crystals with direct gaps over 1.2 eV, it missed the refractive index measured below the gap by 3% on average."}, "notes": ["In a magnet one shift for all transitions is crude, and those within an ion's own shell, which colour many such crystals, are missing. r²SCAN+U misplaces the f levels of Ce, so the transitions from or to them are unreliable.", "Spin–orbit coupling, which is left out, splits a partly filled f shell, and may change the gap and this spectrum markedly.", "The onsets share the error of HSE06's gap. We have no test on such magnets, and in our tests on 44 magnetic insulators of 3d metals HSE06 missed the measured gap by 0.7 eV on average.", "Coordinates of k are in the reciprocal axes of the conventional cell.", "The remaining notes are on the crystal's structure and ground state.", "In our tests on UO₂, CeO₂ and CeF₃, the gap in r²SCAN+U was about 1 to 3 eV too narrow (against the measured gaps in Chen and Kaltsoyannis, J. Phys. Chem. C 126, 11426, 2022; Lukens et al., Chemical Science, 2023; and Itoh et al., Journal of Luminescence, 2009).", "r²SCAN+U can choose the wrong magnetic order, or give one to a crystal that really has none."], "caution": "The crystal's structure or ground state is in some doubt; see the notes after the results.", "values": {"refractive_index_at_long_wavelengths": 1.99, "electronic_permittivity": 3.95, "refractive_index_at_589_nm": 2.06, "refractive_index_at_589_nm_by_polarisation": {"at 9° from a": 2.05, "along b": 2.05, "nearly perpendicular to the ab plane": 2.07}, "birefringence_at_long_wavelengths": 0.01, "birefringence_at_589_nm": 0.014, "abbe_number": 19, "onset_of_direct_absorption_at_1_per_μm_eV": 3.72, "onset_above_band_gap_eV": 0.33, "onset_of_direct_absorption_at_10_per_μm_eV": 4.49, "direct_absorption_at_589_nm_per_μm": 0, "efficiency_of_an_ideal_solar_cell_0.5_μm_thick_by_direct_absorption_percent": 0.6}, "structure": {"cell": {"a": 6.733, "b": 8.53, "c": 7.152, "beta": 92.26}, "sites": [["Li", "1a", 0, 0, 0], ["Ce", "1b", 0, 0.5, 0], ["Sn", "2l", 0.5, 0.2374, 0.5], ["Br", "2m", 0.2624, 0, 0.6574], ["Br", "2n", 0.2381, 0.5, 0.6699], ["Br", "4o", 0.234, 0.2346, 0.1519]], "relaxed_in": "r²SCAN+U (U = 1 eV on Ce)", "starting_structure": "a calculated one from the Alexandria database"}, "ground_state": {"method": "r²SCAN+U", "program": "dft", "energy_above_hull_meV_per_atom": 46, "magnetic_order": "ferromagnetic", "kind_of_order_is_decided_in_this_method": false}, "notes_on_the_results": {"notes": ["Every transition is moved up by 1.28 eV, which makes the least direct gap 3.39 eV, as in HSE06. That is also its band gap.", "The transition across r²SCAN+U's least direct gap, at the zone-boundary point k = (0, 0.5, 0.5), is forbidden or nearly so: its Kane energy 2|p|²/m is under 0.01 eV. The first transition at that point whose mean Kane energy is 1 eV or more lies 1.03 eV higher.", "Direct absorption that is under 1 per μm, but can still matter in a thick piece, begins at the least direct gap of 3.39 eV.", "Some polarisation reaches 1 per μm at 3.67 eV, and at 3.88 eV all of them do, a spread of 0.22 eV. The first polarisation lies along c and the last along b, 90° apart.", "Up to 10 eV, the mean ε₂, smoothed by 0.1 eV, has peaks of 4.6 at 5.2 eV and 6.8 at 6.6 eV.", "The remaining notes are on the crystal's structure and ground state.", "The magnetic order is undecided, since the lowest states are too close to rank with confidence."]}, "run_times": {"this_property": ["HSE06 single point with band energies (12 atoms, 3×3×3 k-mesh, bands at 9 k-points, spin-polarised): 5.8 min on 16 vCPUs (AMD EPYC).", "r²SCAN+U single point with independent-particle optics, 2 runs (12 atoms, 96 k-points, spin-polarised): 46 s (1 k-point for the optics, 37 empty bands) and 9.6 min (83 empty bands, k·p interpolation between the k-points) on 16 vCPUs (Intel Xeon).", "Together these used 4.3 vCPU-hours."]}}